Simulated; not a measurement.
{"formula": "SrAg2O4", "space_group": "I4_1/a", "property": "band gap", "method": {"name": "HSE06, without phonons or spin–orbit coupling, but for the values that name the coupling", "program": "dft", "known_error": "In our one test on a compound with trivalent Cu, Ag or Au, the mixed-valent AgO, HSE06's gap was a few tenths of an eV narrower than the measured one, though it often overstates other metals' gaps between d levels."}, "notes": ["Coordinates of k are in the reciprocal axes of the conventional cell."], "values": {"band_gap_eV": 2.47, "gap_type": "indirect", "valence_top_at": "zone-boundary point k = (0.5, 0, 0.5)", "conduction_bottom_at": "Γ", "least_direct_gap_eV": 2.58, "least_direct_gap_at": "Γ", "band_gap_with_spin_orbit_eV": 2.47}, "structure": {"origin_choice": 2, "cell": {"a": 6.143, "c": 10.2}, "sites": [["Ag", "8c", 0, 0, 0], ["Sr", "4b", 0, 0.25, 0.625], ["O", "16f", 0.1436, 0.0315, 0.8248]], "relaxed_in": "r²SCAN", "starting_structure": "a calculated one from the Open Quantum Materials Database"}, "ground_state": {"method": "r²SCAN", "program": "dft", "energy_above_hull_meV_per_atom": 0, "band_gap_eV": 1.32, "magnetic_order": "none"}, "notes_on_the_results": {"notes": ["Spin–orbit coupling doesn't change the gap in r²SCAN on this structure, and so is taken not to change HSE06's.", "In hindsight, the test on AgO probably shows no error of HSE06's."]}, "run_times": {"this_property": ["HSE06 single point with band energies (14 atoms, 75 k-points, bands at 5 k-points): 29 s on 16 vCPUs (AMD EPYC).", "r²SCAN+SOC single point with band energies (14 atoms, 4×4×4 k-mesh, with a search for the band edges over many further k-points): 10 s on 16 vCPUs (AMD EPYC).", "Together these used 10 vCPU-minutes.", "Of these, the runs added for a study of the band edges with spin–orbit coupling (methods run: r²SCAN+SOC) used 2.7 vCPU-minutes.", "A calculation may also rest on runs that weren't added for it."]}}